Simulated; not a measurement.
{"subject": "Diffusion of one Ru adatom on Cu(100) with Ta in a quarter of its top layer", "series": ["Adatoms on Cu(100) with Ta in a quarter of its top layer, in which the adatom changes", "Ru adatoms on Cu(100), with a solute in a quarter of its top layer, in which the solute changes"], "substrate": "The cell has Cu₇₆Ta₄ and one adatom, in 10.07 × 10.07 Å at 90°, and is 22.6 Å high. It was cut from the fcc crystal (a = 3.561 Å in r²SCAN+rVV10), with close-packed rows along x, and its lowest 32 atoms are held. The added element's arrangement is a chosen model, p(2×2), and wasn't compared with others, such as mixed, clustered or misfitted ones. The clean slab was relaxed in each semilocal method, also from one random shake, which found nothing lower by over 0.02 eV. The lowest site's slab was also relaxed without its adatom. It ended under that clean slab, by 0.49 eV in r²SCAN+rVV10 (with atoms moved by up to 1.3 Å), 0.59 eV in PBEsol (with atoms moved by up to 1.3 Å) and 0.65 eV in RPBE (with atoms moved by up to 1.4 Å). So there adsorption energies count from that reconstructed layer, which this cell's size may select, and whose arrangement the site may or may not share. The clean surface's other values, the changes from it and the names of places are of the first structure. No other reconstruction was tried, whatever the real face does.", "method": {"r²SCAN+rVV10": "Plane-wave PAW in the DFT code, with a cutoff of 450 eV (the middle of a smooth one), 3 × 3 k-points centred on Γ, Gaussian smearing of 0.15 eV extrapolated to zero, and a dipole correction. Spin is collinear, with a free moment. Each site and saddle is converged to 0.03 eV/Å on DFT's own forces, and each saddle's DFT curvature along its path is negative or nearly zero, unless a doubt says otherwise. Forces had an SCF tolerance of 1e-6 eV an atom, which is looser than the default. Each energy had the default, and the program's search for lower electronic states.", "PBEsol": "Converged in the same way at its own lattice constant (+0.1%), with a cutoff of 420 eV. Its points began at r²SCAN+rVV10's, and it had no search of its own for other sites or paths.", "RPBE": "Converged in the same way at its own lattice constant (+3.2%), with a cutoff of 420 eV. r²SCAN+rVV10's points didn't give its barriers, so it had a search of its own, from those paths.", "search": "The learned potential PET-MAD-S v1.6.0, corrected to this case's 114 r²SCAN+rVV10 points, proposed the structures. From 9 unlike places it found 5 sites and traced 41 paths between sites, and 6 exchanges with one surface atom, of which DFT followed the lowest if it came within about 0.6 eV of the hops. Every energy here is DFT's, but which sites a saddle joins, and the stability of each point in other directions, rest on that corrected potential.", "left_out": "The energies have no zero-point or thermal part, and no spin–orbit coupling. The cell is neutral, and the surface has no defects but those named."}, "known_errors": ["No measurement on a strained, capped, alloyed or partly covered metal was compared. Against 87 measured barriers on flat faces, mostly of metals, r²SCAN+rVV10's median error is 26% (0.08 eV), more often too high than too low, which misses our mark of 20%. Between cases that share an adatom or a substrate and differ by over 0.1 eV, it has the right order in 169 of 186 pairs, with a mean error of 47% of the mean difference. The measurements have errors too, and those of different laboratories sometimes differ severalfold. On the 67 that all three have, the median errors are 25% in r²SCAN+rVV10, 26% in PBEsol and 19% in RPBE.", "Against 26 measured adsorption energies of metal atoms, nearly all on metals, r²SCAN+rVV10's median error is 26% (0.53 eV; always guessing the measured median gives 15%), and it binds too strongly in 21. That misses our mark of 10%.", "A harder search from other starts, begun on another potential, was made for 24 random cases of this sort. It changed none of 31 barriers by over 0.03 eV, and 2 more had a value in only one of the searches. Rearranged structures are only met by chance, and it met one over 0.1 eV below the usual search's lowest in 1 of those cases. In one its lowest site was 1.6 eV (20%) higher.", "In 15 random cases on flat metals, two more layers with a finer k-mesh and more vacuum changed barriers by a mean of 0.01 eV (2% of their mean size) and at most 0.03 eV, and adsorption energies by a mean of 0.04 eV (1% or less of their mean size) and at most 0.14 eV. In 1 case the larger cell gave no barrier. In one more the two cells' lowest sites were unlike structures, 2.8 eV apart.", "In 11 random cases on flat metals, a wider cell changed barriers by a mean of 0.01 eV (3% of their mean size) and at most 0.07 eV, and adsorption energies by a mean of 0.04 eV (1% of their mean size) and at most 0.11 eV. In one more the two cells' lowest sites were unlike structures, 1.1 eV apart."], "meanings": "An adsorption energy is from the clean slab and the free atom, and is negative where the atom binds. A barrier for hopping is the highest saddle on the lowest route that was found from the adatom's lowest site to a copy of it, less that site's energy. A structure counts as rearranged, and not as a site, if an atom of the slab has left its place, or if the adatom lies over 2 Å below where it would touch the slab from above (by covalent radii). In an exchange the adatom takes a surface atom's place, and that atom becomes the adatom. Its barrier also counts from the lowest site.", "doubts": ["Some of these results are doubtful; see the notes after them."], "energies_eV": {"barrier for exchange with a surface atom": {"r²SCAN+rVV10": 0.52, "PBEsol": 0.464}, "adsorption energy": {"r²SCAN+rVV10": -5.926, "PBEsol": -6.849, "RPBE": -5.495}, "adsorption energy in the rearranged structure": {"r²SCAN+rVV10": -6.69}}, "not_found": ["The barrier for hopping in the easiest direction isn't given in r²SCAN+rVV10 and PBEsol, as r²SCAN+rVV10's lowest route slides a whole endless row of the surface, which only so small a cell allows. That route's top lies 0.69 and 0.79 eV above the site.", "The barrier for hopping in the easiest direction isn't given in RPBE, as RPBE's lowest route slides a whole endless row of the surface, which only so small a cell allows. That route's top lies 0.61 eV above the site.", "The barrier for exchange with a surface atom isn't given in RPBE, as RPBE's lowest route misses r²SCAN+rVV10's saddle, though it converged that at 0.42 eV. That route's top lies 0.56 eV above the site."], "agreement_between_methods": ["The adsorption energy spans 1.354 eV among these 3 methods, or 22% of their mean size.", "They agree on the sign of each energy that more than one of them gives."], "routes_in_r²SCAN+rVV10": {"barrier for exchange with a surface atom": "On the corrected potential the Cu atom that is pushed out ends 2.8 Å from where the adatom was."}, "sites_and_saddles_in_r²SCAN+rVV10": {"lowest site": {"nearest_neighbours_A": "1 Ta at 2.20", "height_over_the_clean_slab's_outermost_atom_A": 1.32, "most_displaced_atom_of_the_slab": "Cu, by 1.39 Å, with its neighbours 1 Cu at 2.47, 1 Cu at 2.50, 1 Cu at 2.55, 1 Cu at 2.56, 1 Cu at 2.61, 1 Ta at 2.68, 1 Ta at 2.71, 1 Cu at 2.74 Å", "adatom's_Bader_charge_e": -0.4, "adatom's_Hirshfeld_moment_muB": 0.0, "atoms_around_the_adatom_A": "Ru 0.00 0.00 0.00; Ta 1.28 -1.30 -1.24; Cu 1.22 1.49 -1.50; Cu -1.34 -1.36 -1.53; Cu -1.36 1.62 -1.44; Cu -0.04 0.14 -3.22; Cu -0.01 -3.67 -1.21; Cu 2.48 0.12 -3.26; Cu -0.01 -2.37 -3.36; Cu -2.54 0.15 -3.27"}, "saddle of the hop, whose barrier isn't given": {"energy_over_the_lowest_site_eV": 0.693, "nearest_neighbours_A": "1 Ta at 2.20", "height_over_the_clean_slab's_outermost_atom_A": 1.66, "most_displaced_atom_of_the_slab": "Cu, by 1.28 Å, with its neighbours 1 Cu at 2.52, 1 Cu at 2.53, 1 Cu at 2.54, 1 Cu at 2.55, 1 Ta at 2.78, 1 Ta at 2.81, 1 Cu at 2.87, 1 Ru at 2.92 Å", "adatom's_Bader_charge_e": -0.32, "adatom's_Hirshfeld_moment_muB": 0.92, "cell's_moment_muB": 0.87, "adatom's_rough_share_of_the_motion_along_the_path": 0.88, "atoms_around_the_adatom_A": "Ru 0.00 0.00 0.00; Ta -1.52 0.00 -1.59; Cu 1.09 0.00 -2.09; Cu -0.32 -2.51 -1.45; Cu -0.32 2.51 -1.45; Cu 2.21 -2.51 -1.52; Cu 2.21 2.51 -1.52; Cu -0.26 -1.28 -3.68; Cu -0.26 1.28 -3.68; Ta 3.52 0.00 -1.73; Cu -2.85 -2.55 -1.56; Cu -2.85 2.55 -1.56"}, "saddle of the exchange": {"energy_over_the_lowest_site_eV": 0.52, "nearest_neighbours_A": "1 Ta at 2.26", "height_over_the_clean_slab's_outermost_atom_A": 0.53, "most_displaced_atom_of_the_slab": "Cu, by 1.34 Å, with its neighbours 1 Cu at 2.41, 1 Cu at 2.46, 1 Cu at 2.47, 1 Cu at 2.48, 1 Cu at 2.56, 1 Ta at 2.63, 1 Ta at 2.67, 1 Cu at 2.74 Å", "adatom's_Bader_charge_e": -0.43, "adatom's_Hirshfeld_moment_muB": 0.54, "cell's_moment_muB": 0.71, "adatom's_rough_share_of_the_motion_along_the_path": 0.44, "atoms_around_the_adatom_A": "Ru 0.00 0.00 0.00; Ta 1.55 1.58 -0.44; Cu -1.03 2.02 -0.76; Cu 2.00 -1.18 -0.62; Cu -1.38 -1.98 -0.11; Cu 0.42 0.29 -2.50; Cu -2.04 0.30 -2.40; Cu 0.32 -2.20 -2.31; Cu -3.36 -0.93 -0.75; Cu 2.92 0.28 -2.47; Cu 0.36 2.80 -2.61; Ta -3.49 1.69 -0.58; Cu -2.14 -2.27 -2.49; Cu 0.41 3.99 -0.43; Ta 1.56 -3.71 -0.57"}, "end of the exchange": {"nearest_neighbours_A": "1 Ta at 2.41, 2 Cu at 2.46, 1 Cu at 2.52, 1 Cu at 2.55, 1 Ta at 2.59", "height_over_the_clean_slab's_outermost_atom_A": -0.06, "most_displaced_atom_of_the_slab": "Cu, by 2.16 Å, with its neighbours 1 Cu at 2.35, 1 Cu at 2.42, 1 Ru at 2.46, 1 Ta at 2.70 Å", "adatom's_Bader_charge_e": -0.57, "adatom's_Hirshfeld_moment_muB": 0.0, "atoms_around_the_adatom_A": "Ru 0.00 0.00 0.00; Ta 0.78 2.28 0.09; Cu -0.64 1.17 -2.06; Cu -1.31 -1.43 1.52; Cu -0.63 -1.41 -1.99; Cu 2.54 -0.13 0.11; Ta 0.73 -2.48 0.09; Cu -2.71 0.06 0.21; Cu 1.90 1.13 -1.94; Cu 1.89 -1.36 -1.92; Cu -1.75 2.47 -0.17; Cu -1.77 -2.99 -0.17; Cu 0.66 -0.13 -3.75; Cu -3.12 1.13 -1.96; Cu -3.10 -1.38 -1.89; Cu 3.28 2.50 -0.16; Cu -0.54 3.65 -1.96"}, "other site 1": {"energy_over_the_lowest_site_eV": -0.001, "nearest_neighbours_A": "1 Ta at 2.20", "height_over_the_clean_slab's_outermost_atom_A": 1.32, "most_displaced_atom_of_the_slab": "Cu, by 1.32 Å, with its neighbours 1 Cu at 2.47, 2 Cu at 2.50, 1 Cu at 2.51, 1 Cu at 2.68, 1 Ta at 2.69, 1 Cu at 2.69, 1 Ta at 2.71 Å", "adatom's_Bader_charge_e": -0.4, "adatom's_Hirshfeld_moment_muB": 0.0, "atoms_around_the_adatom_A": "Ru 0.00 0.00 0.00; Ta 1.28 1.30 -1.24; Cu 1.22 -1.49 -1.50; Cu -1.34 1.36 -1.53; Cu -1.36 -1.62 -1.44; Cu -0.05 -0.14 -3.22; Cu -0.01 3.67 -1.21; Cu 2.48 -0.12 -3.25; Cu -0.01 2.37 -3.36; Cu -2.54 -0.15 -3.27"}, "rearranged structure": {"energy_over_the_lowest_site_eV": -0.764, "nearest_neighbours_A": "1 Cu at 2.38, 1 Ta at 2.40, 1 Ta at 2.45", "height_over_the_clean_slab's_outermost_atom_A": -0.16, "most_displaced_atom_of_the_slab": "Cu, by 2.48 Å, with its neighbours 1 Ru at 2.38, 1 Cu at 2.38, 1 Cu at 2.51, 1 Ta at 2.99 Å", "adatom's_Bader_charge_e": -0.62, "adatom's_Hirshfeld_moment_muB": 0.0, "atoms_around_the_adatom_A": "Ru 0.00 0.00 0.00; Cu 0.27 1.35 1.94; Ta -2.38 0.24 0.16; Ta 2.42 0.27 0.17; Cu -1.24 -1.26 -1.86; Cu 1.28 -1.24 -1.85; Cu -1.24 1.31 -1.90; Cu 0.02 -2.62 0.03; Cu 1.28 1.32 -1.89; Cu -1.19 2.61 0.33; Cu 1.33 2.68 0.28; Cu -2.47 -2.45 -0.08; Cu 2.51 -2.42 -0.07; Cu 0.02 0.01 -3.65"}}, "in_the_other_searches": {"RPBE": {"lowest site": {"nearest_neighbours_A": "1 Ta at 2.23", "size_of_the_adatom's_moment_muB": 0.0}, "saddle of the easiest hop": {"nearest_neighbours_A": "1 Ta at 2.23", "size_of_the_adatom's_moment_muB": 0.0}}}, "clean_surface": {"work_function_eV": {"r²SCAN+rVV10": 4.32, "PBEsol": 4.33, "RPBE": 4.11}, "top_layer's_d_band_centre_from_the_Fermi_level_eV": {"r²SCAN+rVV10": {"Cu": -2.8, "Ta": 0.01}}}, "free_atom": {"moment_muB": {"r²SCAN+rVV10": 4.0, "PBEsol": 4.0, "RPBE": 4.0}}, "notes_on_the_results": {"doubts": ["r²SCAN+rVV10 converged on a lower minimum than the one given, which the search's last paths don't include, so it may have missed a lower site.", "RPBE converged on a lower minimum than the one given, which the search's last paths don't include, so it may have missed a lower site.", "The search met a structure in which the atom has gone beneath the surface, or displaced or reacted with its atoms, and which is 0.76 eV lower in r²SCAN+rVV10 and 0.97 eV lower in RPBE. So any barriers are those of a metastable adatom, and the barrier to that structure, which wasn't calculated, may be lower.", "In r²SCAN+rVV10 and RPBE a path between sites that is lower than the hop leads down into a rearranged structure, on the corrected potential. It wasn't counted as a hop, so the atom may well sink or react before it hops, and no rates are given.", "At the end of the exchange an atom far from the adatom has moved by 1.4 Å, so its energy probably depends on the cell's size."]}, "run_times": ["r²SCAN+rVV10 relaxation of a bulk metal in the DFT code (1 atoms): 8 s on 8 vCPUs (AMD EPYC).", "r²SCAN+rVV10 relaxation of a clean slab (80 atoms): 765 s on 16 vCPUs (AMD EPYC).", "search for sites and paths on the learned potential PET-MAD-S v1.6.0 (81 atoms): 2,783 s on 8 vCPUs (AMD EPYC).", "r²SCAN+rVV10 single points that steer the search in the DFT code, 20 runs (81 atoms): 203 to 850 s each on 16 vCPUs (AMD EPYC, AMD EPYC 9755, AMD EPYC 9R45, Intel Xeon, Intel Xeon 6975P-C).", "search for sites and paths on the learned potential PET-MAD-S v1.6.0, corrected to the DFT points so far, 16 runs (81 atoms): 746 to 3,368 s each on 16 vCPUs (AMD EPYC, Intel Xeon).", "r²SCAN+rVV10 points that settle a minimum, and its search for lower states, in the DFT code, 4 runs (81 atoms): 849 to 1,422 s each on 16 vCPUs (AMD EPYC, Intel Xeon).", "r²SCAN+rVV10 points that settle a saddle, and its search for lower states, in the DFT code, 6 runs (81 atoms): 816 to 1,718 s each on 16 vCPUs (AMD EPYC, Intel Xeon, Intel Xeon 6975P-C).", "r²SCAN+rVV10 single point of a clean slab, with the search for lower states, in the DFT code (80 atoms): 1,101 s on 16 vCPUs (AMD EPYC).", "r²SCAN+rVV10 states of a free atom in the DFT code (1 atoms): 40 s on 8 vCPUs (AMD EPYC).", "r²SCAN+rVV10 single points for the adatom's vibrations in the DFT code, 2 runs (81 atoms): 834 to 938 s each on 16 vCPUs (Intel Xeon).", "PBEsol relaxation of a bulk metal in the DFT code (1 atoms): 7 s on 8 vCPUs (AMD EPYC).", "PBEsol relaxation of a clean slab, 2 runs (80 atoms): 25 to 450 s each on 16 vCPUs (AMD EPYC, Intel Xeon).", "PBEsol single point of a clean slab, with the search for lower states, in the DFT code (80 atoms): 1,027 s on 16 vCPUs (Intel Xeon).", "PBEsol states of a free atom in the DFT code (1 atoms): 14 s on 8 vCPUs (AMD EPYC).", "PBEsol points that settle a saddle, and its search for lower states, in the DFT code, 3 runs (81 atoms): 620 to 1,408 s each on 16 vCPUs (AMD EPYC, Intel Xeon, Intel Xeon Platinum 8488C).", "PBEsol points that settle a minimum, and its search for lower states, in the DFT code, 2 runs (81 atoms): 369 to 415 s each on 16 vCPUs (Intel Xeon).", "RPBE relaxation of a bulk metal in the DFT code (1 atoms): 6 s on 8 vCPUs (AMD EPYC).", "RPBE relaxation of a clean slab, 2 runs (80 atoms): 32 to 653 s each on 16 vCPUs (Intel Xeon).", "RPBE single point of a clean slab, with the search for lower states, in the DFT code (80 atoms): 450 s on 16 vCPUs (Intel Xeon).", "RPBE states of a free atom in the DFT code (1 atoms): 16 s on 8 vCPUs (AMD EPYC).", "RPBE points that settle a saddle, and its search for lower states, in the DFT code, 3 runs (81 atoms): 670 to 775 s each on 16 vCPUs (AMD EPYC, Intel Xeon).", "RPBE points that settle a minimum, and its search for lower states, in the DFT code, 2 runs (81 atoms): 511 to 529 s each on 16 vCPUs (AMD EPYC, Intel Xeon).", "r²SCAN+rVV10 single points that steer the search in the DFT code, 4 runs (81 atoms): 13 to 24 s each on one H100.", "r²SCAN+rVV10 points that settle a minimum, and its search for lower states, in the DFT code, 4 runs (81 atoms): 46 to 71 s each on one H100.", "r²SCAN+rVV10 points that settle a saddle, and its search for lower states, in the DFT code, 8 runs (81 atoms): 51 to 120 s each on one H100.", "r²SCAN+rVV10 single points for the adatom's vibrations in the DFT code, 2 runs (81 atoms): 38 to 39 s each on one H100.", "PBEsol points that settle a saddle, and its search for lower states, in the DFT code, 2 runs (81 atoms): 45 to 49 s each on one H100.", "RPBE points that settle a saddle, and its search for lower states, in the DFT code, 10 runs (81 atoms): 48 to 121 s each on one H100.", "RPBE single points that steer the search in the DFT code, 17 runs (81 atoms): 12 to 48 s each on one H100.", "search for sites and paths on the learned potential PET-MAD-S v1.6.0, corrected to the DFT points so far, 6 runs (81 atoms): 1,117 to 3,733 s each on 8 vCPUs (AMD EPYC, Intel Xeon).", "RPBE points that settle a minimum, and its search for lower states, in the DFT code, 6 runs (81 atoms): 40 to 78 s each on one H100.", "PBEsol points that settle a minimum, and its search for lower states, in the DFT code (81 atoms): 42 s on one H100.", "r²SCAN+rVV10 relaxation of a clean slab (80 atoms): 16 s on one H100.", "r²SCAN+rVV10 single point of a clean slab, with the search for lower states, in the DFT code (80 atoms): 36 s on one H100.", "PBEsol relaxation of a clean slab (80 atoms): 11 s on one H100.", "PBEsol single point of a clean slab, with the search for lower states, in the DFT code (80 atoms): 26 s on one H100.", "RPBE relaxation of a clean slab (80 atoms): 12 s on one H100.", "RPBE single point of a clean slab, with the search for lower states, in the DFT code (80 atoms): 24 s on one H100."]}